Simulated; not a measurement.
{"property": "adsorption energy", "adsorbate": "NO", "adsorbate_name": "nitric oxide", "adsorbate_formula": "NO", "surface": "amorphous SiO₂ with 4.1 OH per nm²", "series": ["Adsorption of light diatomic gases on amorphous SiO₂ with 4.1 OH per nm², changing the molecule", "Adsorption of NO on hydroxylated amorphous oxides, changing the oxide", "Adsorption of NO on hydroxylated SiO₂, changing its form and face", "Adsorption of NO on the metals, nitrides and oxides that meet in selective deposition, changing the surface", "Adsorption of NO on amorphous SiO₂, changing how the surface is ended"], "definition": "The energy of the slab with one adsorbate, less those of the relaxed clean slab and the free adsorbate, so that a negative one means binding. It has no zero-point, thermal or spin–orbit term.", "method": "Plane-wave PAW DFT, with a dipole correction and Gaussian smearing of 0.01 eV, extrapolated to none. r²SCAN+rVV10 relaxed the slabs at a cutoff of 570 eV with the Γ point. rev-vdW-DF2, RPBE-D3, HSE06-D3 and ωB97M-V are self-consistent single points on those structures, at 510 eV (570 for ωB97M-V). D3 is the dftd3 library's, with zero damping for RPBE and Becke–Johnson damping for HSE06. The free adsorbate is in a box, at Γ. The DFT code's cutoffs are the middle of a smooth edge, and its single points have its search for lower electronic states. Its runs with the adsorbate are spin-polarised, with the total moment held.", "slab": "The slab was cut from a glass that the learned potential PET-MAD-S 1.6 quenched from the melt, and that r²SCAN+rVV10 relaxed to zero stress. Its lower part is held, and the cut bonds there are capped with H or OH. That potential chose which silanols to condense, and annealed the top, and r²SCAN+rVV10 then chose among several forms. Its cell has 60 O, 29 Si and 12 H, and one adsorbate on one side, which is 0.69 per nm².", "search": "The learned potential PET-MAD with D3 proposed poses from 80 starts and 24 further moves. DFT took a few steps in 11 trials, and went on to relax 5. The search was for the whole molecule, and didn't look for its reactions, whose products may lie much lower. Starts were put in contact, so a barrier may lie between the gas and a structure here.", "known_errors": "Against 14 measured energies of small molecules on hydroxylated silica, r²SCAN+rVV10 failed our check. It missed them by 0.51 eV on average (95% of their mean), mostly binding too strongly, and changes between like cases by 0.30 eV (326%). The other methods' errors in the energies were 83% in rev-vdW-DF2, 78% in RPBE-D3, 101% in HSE06-D3 and 93% in ωB97M-V. All but one of those cases set a powder against the best site of a small patch of glass, which has deep hollows and strained Si. They leave out additions across a Si–O bond, by a rule made after the first results. On quartz, the one crystal, r²SCAN+rVV10's error was 5%. None of those adsorbates was a radical or a reactive fragment. In 76 adsorptions of molecules on silicon and, less often, its oxide and nitride, mostly weak ones, the mean differences from our values corrected to CCSD(T) were 8% (0.05 eV) for r²SCAN+rVV10, 10% for rev-vdW-DF2, 12% for ωB97M-V, 15% for RPBE-D3 and 17% for HSE06-D3. In 70 random cases, two searches that were at least as thorough as this one differed by over 0.05 eV in five (by up to 1.2 eV, or about 50%), and in a sixth only one of them found a minimum with the molecule whole. So a lower structure is missed in a few per cent or more. In 25 cases, 1.3 to 2 times the area moved the energy by 0.02 eV on average (1%), and 0.19 at most. In 27 cases on nine crystalline faces, a slab half as thick again moved it by 0.01 eV on average (1%) and 0.08 at most, but on rutile TiO₂(110) the thickness moved it by up to 0.3 eV (12%). ", "notes": ["This is one patch of 1.5 nm² of one glass, whose sites differ from each other and from other patches'. It has strained small rings, and hollows about 5 Å deep.", "The energies here count from a higher, metastable form."], "adsorption_energy_eV": {"r²SCAN+rVV10": -0.28, "rev-vdW-DF2": -0.27, "RPBE-D3": -0.26, "HSE06-D3": -0.27, "ωB97M-V": -0.26}, "agreement": "The 5 functionals agree on the sign. They span 0.02 eV, or 7% of r²SCAN+rVV10's value.", "in_r²SCAN+rVV10": {"geometry": {"about": "A bond here is a distance within 0.4 Å of the sum of two covalent radii, or 0.3 Å with H.", "binding": "No atom of it is within bonding distance of the surface. It accepts 1 hydrogen bond.", "hydrogen_bonds_ang": [{"surface O–H···N": 2.05}], "height_of_its_lowest_O_over_the_outermost_O_ang": -0.93, "its_most_changed_bonds_free_and_adsorbed_ang": {"N–O": [[1.146, 1.142]]}, "largest_move_in_the_slab_but_for_H_ang": {"O": 0.02}, "shortest_distance_to_its_periodic_images_ang": 11.39}, "parts_of_the_energy_eV": {"straining_the_slab": 0.01, "straining_the_adsorbate": 0.0, "joining_the_two_in_those_shapes": -0.29}, "rVV10's_term_within_the_whole_eV": -0.1, "bader_charges_e": {"net_on_the_adsorbate's_atoms": 0.02, "at_its_closest_bonds_before_and_after": {"surface H (which had bonds to 1 O)": [0.62, 0.63], "adsorbate N": [0.45, 0.44]}}, "dipole_of_the_free_adsorbate_debye": 0.18, "shift_of_the_vacuum_level_on_adsorption_eV": 0.02, "moments_muB": {"free_adsorbate": 1.0, "clean_slab": 0.0, "slab_with_the_adsorbate": 1.0, "of_which_on_the_adsorbate_by_hirshfeld": 0.96}, "vibrations": {"about": "Harmonic and unscaled. The slab is fixed. Modes against the surface are rough, and those under 100 cm⁻¹ aren't listed.", "free_per_cm": [1957], "adsorbed_per_cm": [1974, 134], "change_of_zero_point_energy_on_adsorption_eV": 0.03}, "other_relaxed_structures": [{"binding": "No atom of it is within bonding distance of the surface, and it has no ordinary hydrogen bond.", "energy_from_the_same_zero_eV": -0.27}, {"binding": "No atom of it is within bonding distance of the surface. It accepts 1 hydrogen bond.", "energy_from_the_same_zero_eV": -0.24}], "structure": {"about": "In Å, from the slab's nearest atom, with z along the outward normal.", "cell_ang": [[12.048, 0.0, 0.0], [-0.184, 12.041, 0.0], [0.0, 0.0, 28.0]], "adsorbate": ["N 1.38 -1.51 0.16", "O 2.07 -2.04 -0.57"], "nearest_atoms_of_the_slab": ["H 0.00 0.00 0.00", "O -0.56 -3.68 -0.07", "O -0.71 0.66 -0.01", "O 2.18 -2.72 -3.61", "O 1.92 -0.07 -3.17", "H -0.73 -4.17 0.74", "Si 1.53 -1.32 -4.16", "O -1.08 -2.80 -2.42", "O 3.18 -5.05 -2.55", "Si 2.24 -4.36 -3.68"]}}, "orbital_levels_from_the_vacuum_eV": {"about": "A thin slab's edges differ from a thick crystal's, and may be those of either face. An empty level within 1.2 eV of the vacuum is left out.", "r²SCAN+rVV10": {"clean_slab_over_the_whole_zone": {"highest_filled": -8.15, "lowest_empty": -1.94}, "free_adsorbate": {"highest_filled": -4.91, "lowest_empty": -3.91}, "with_the_adsorbate_on_the_mesh": {"highest_filled": -5.66, "lowest_empty": -4.54, "shares_of_those_on_the_adsorbate": [0.94, 0.97]}}, "HSE06": {"clean_slab_over_the_whole_zone": {"highest_filled": -9.09, "lowest_empty": -1.75}, "free_adsorbate": {"highest_filled": -5.95, "lowest_empty": -3.13}, "with_the_adsorbate_on_the_mesh": {"highest_filled": -6.64, "lowest_empty": -3.71, "shares_of_those_on_the_adsorbate": [0.94, 0.96]}}}, "runs_below": "They are those on the slab with its adsorbate, and any that ran out of memory. The references' had like inputs, and are left out with their warnings. The first steps were stopped after six on purpose, which the DFT code can call a failure.", "run_times": ["search for poses with the learned potential PET-MAD-S 1.6.0 and D3 (103 atoms): 1,204 s on 16 vCPUs (AMD EPYC).", "r²SCAN+rVV10 first steps from several poses in the DFT code, 3 runs (103 atoms): 424 to 1,175 s each on 8 vCPUs (AMD EPYC).", "r²SCAN+rVV10 relaxation, 5 runs (103 atoms): 102 to 685 s each on 8 vCPUs (AMD EPYC, Intel Xeon).", "r²SCAN+rVV10 forces at displaced structures, for vibrations, in the DFT code (103 atoms): 1,123 s on 8 vCPUs (AMD EPYC).", "r²SCAN+rVV10 single point, 3 runs (103 atoms): 214 to 310 s each on 8 vCPUs (AMD EPYC).", "rev-vdW-DF2 and RPBE single points (103 atoms): 257 s on 8 vCPUs (AMD EPYC).", "HSE06 single point (103 atoms): 36 s on one H200.", "ωB97M-V single point (103 atoms): 96 s on one H200."]}